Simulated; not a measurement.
{"formula": "MgCoB", "space_group": "P4/nmm", "property": "Bader charges", "method": {"name": "r²SCAN, with Bader's analysis of the density", "program": "our DFT code", "known_error": "In our tests on over 100 crystals, our DFT code's and VASP's mean charges of an element differed by 0.01 e in the median, and by about 0.3 e at most, in perchlorates, where our DFT code's match a calculation with all the electrons."}, "notes": ["A Bader charge is not an oxidation state: in a salt it's usually smaller, and in an alloy it also counts how the atoms share the space.", "Our own script averages the atoms' charges, and gives any maximum of the density on a bond between two like atoms of a non-metal or metalloid to those atoms.", "Electrons between the atoms, as in an electride, count as an atom's unless the density has a maximum there.", "The remaining notes are on the crystal's structure and ground state.", "r²SCAN puts the magnetic metals Cr, Fe and Co too low in energy beside many of their compounds, so one that has been made can seem unstable, most of all where that element is among its competing phases."], "values": {"mean_charges_e": {"Mg": 1.57, "Co": -0.35, "B": -1.22}, "mean_basin_volumes_Å3": {"Mg": 6.1, "Co": 11.9, "B": 16.6}}, "structure": {"origin_choice": 2, "cell": {"a": 3.501, "c": 5.647}, "sites": [["Mg", "2c", 0.25, 0.25, 0.3416], ["Co", "2a", 0.75, 0.25, 0], ["B", "2c", 0.25, 0.25, 0.826]], "relaxed_in": "r²SCAN", "starting_structure": "a calculated one from the Alexandria database"}, "ground_state": {"method": "r²SCAN", "program": "our DFT code", "energy_above_hull_meV_per_atom": 56, "magnetic_order": "none"}, "notes_on_the_results": {"notes": ["The remaining notes are on the crystal's structure and ground state.", "The crystal lies 56 meV per atom above another structure of this formula, one from our own calculations in space group P2_1/c."]}, "run_times": {"this_property": ["Our DFT code, r²SCAN single point with Bader charges (6 atoms, 1,176 k-points): 17 s on 4 vCPUs (AMD EPYC)."]}}